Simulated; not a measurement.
{"formula": "BeSe", "space_group": "F-43m", "property": "point defect", "of": {"defect": "Al on Be's site"}, "method": {"name": "HSE06 supercell at one k-point, with the atoms held where r²SCAN left them after a search in PBEsol, and corrected for its size", "program": "VASP 6.6.1, with our DFT code for the band gap and the permittivities, and pydefect 0.10.1 for the correction", "known_error": "Twenty donors' levels were 0.13 eV from measured ones on average, but the eight deeper than 0.1 eV were 0.3 off and the worst 1.2."}, "notes": ["Charges from +1 to −1 were calculated, in a supercell of 54 atoms whose images lie 11.0 Å apart. There, at one mean-value k-point, away from Γ, VASP relaxed ten defect structures with PBEsol, and then, with r²SCAN, the best at each charge that the defect held. A relaxation stops, often at its first step in the second functional, once it is predicted to gain under 4 meV more in the first or 8 meV in the second, and that gain is counted. One that runs out of steps may have up to 50 meV left. The size correction (after Kumagai and Oba) uses a static permittivity of 7.5.", "Only the nearest neighbours are listed, so longer bonds may be left out.", "The remaining notes are on the crystal's structure and ground state.", "The gap in r²SCAN is typically 20 to 30% too narrow, by our tests."], "caution": "Some of these results are doubtful; see the notes after them.", "values": {"host_band_gap_eV": 3.49, "stable_charges": [1, 0], "further_charges_may_be_stable": true, "transition_levels": [{"charges": "+1/0", "above_valence_band_eV": null, "below_conduction_band_eV": null}]}, "structure": {"cell": {"a": 5.162}, "sites": [["Be", "4a", 0, 0, 0], ["Se", "4c", 0.25, 0.25, 0.25]], "relaxed_in": "r²SCAN", "starting_structure": "a calculated one from the Materials Project"}, "ground_state": {"method": "r²SCAN", "program": "our DFT code", "energy_above_hull_meV_per_atom": 0, "magnetic_order": "none"}, "notes_on_the_results": {"notes": ["VASP then ran HSE06 on three of the defect's structures and on the perfect cell, with the atoms held. Those are the states that were stable in r²SCAN or might become so, and the hybrid hasn't tested any other charge. The valence-band top is the perfect cell's highest level, moved by r²SCAN's step from its k-point to the true top, and the gap of 3.5 eV is HSE06's by our DFT code.", "As the Fermi level rises through the gap, the defect's charge goes from +1 to 0. (+1/0) isn't settled: at a charge of 0, the search for a trapped electron found only one that has at most a quarter of its orbital on any one atom, and whose depth this method can't give. It isn't known whether the defect can turn negative.", "Counting from the valence-band top, the study from r²SCAN's energies, in the same gap, has (+1/0) not settled.", "At a charge of +1, it has 4 Se at 2.36 Å, where Be had 4 Se at 2.24 Å.", "These further numbers aren't settled. By HSE06's own states, at +1, 0 and −1, (+1/0) lies 0.11 eV inside the conduction band.", "HSE06 often makes so wide a gap too narrow, by a few tenths of an eV or, in the widest, by over 2 eV, so levels may lie further from one edge or both than is given, and one just inside the true gap may be missed."]}, "run_times": {"this_property": ["Our DFT code, r²SCAN single point (2 atoms, 7×7×7 k-mesh): 6 s on 4 vCPUs (Intel Xeon).", "Our DFT code, HSE06 single point with band energies (2 atoms, 5×5×5 k-mesh, bands at 2 k-points): 7 s on 16 vCPUs (Intel Xeon).", "Our DFT code, r²SCAN single point with band energies (2 atoms, 8×8×8 k-mesh, bands at 4 k-points): 5 s on 4 vCPUs (Intel Xeon).", "Our DFT code, r²SCAN DFPT Γ-point phonons, permittivity and Born charges with their ground state (2 atoms, 7×7×7 k-mesh, 7×7×7 k-mesh for the density and further k-points of its own for the field's response): 4 s on 4 vCPUs (AMD EPYC).", "pydefect, finite-size charge corrections, 14 runs: 2 to 3 s each on 4 vCPUs (AMD EPYC), summing to 29 s.", "Its runs, timed or not, include those on the perfect crystal, and the semilocal search for the defect's structures."]}}